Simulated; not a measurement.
{"property": "hyperfine couplings of a paramagnetic defect, as ESR and ENDOR would see them", "host": "3C-SiC", "formula": "SiC", "defect": "Mg on a site of Si", "symbol": "Mg_Si", "charge": -1, "spin_S": "1/2", "method": "Every coupling is calculated by DFT, and not measured, in the plane-wave PAW program VASP 6.6.1 (a patched build), with the tensors as in Szász, Hornos, Marsman and Gali (Phys. Rev. B 88, 075202). Each is under its method's name: the screened hybrid HSE06; DD-PBE0, an unscreened hybrid with a share of 1/ε∞ = 0.153 of exact exchange (with ε∞ from r²SCAN in our DFT code); the meta-GGA r²SCAN; or the GGA PBEsol. With less exact exchange a trapped carrier tends to spread further. The cell has 216 sites, on r²SCAN's lattice from our DFT code, with the Γ point alone, a cutoff of 405 eV and the PAW files C, Mg_pv and Si_GW. The starting structure and the spin came from an earlier search over sites, shapes and spins, in r²SCAN and HSE06 in our DFT code. HSE06 relaxed it at that spin, aiming at forces under 0.05 eV/Å. Each method was then made self-consistent at that one structure and spin, from HSE06's orbitals. The contact term includes VASP's perturbative term for the core's polarisation at C, which VASP finds with a GGA's potential in every method. It leaves out the frozen core's polarisation at Mg and Si. The calculation is scalar-relativistic, with no spin–orbit coupling, and so has no g shift and no orbital term. It has no vibrations either. Nuclear spins, moments and abundances are from EasySpin's table, after Stone (IAEA INDC(NDS)-0658 and 0650).", "lab_check": "For nuclei other than transition-metal guests' own, the method passed its check against 73 measured couplings of 45 centres: HSE06's median error in a coupling's size was 7%, with 65 within 30%. DD-PBE0's was 7%, r²SCAN's 10% and PBEsol's 19%. HSE06's median error in 16 measured quadrupole couplings' sizes was 8%, and 58 of 71 centres had the point group of their source's model. Signs weren't checked, and many of the measured values were read from abstracts or from others' tables. Another 8 measured centres have no finished calculation.", "known_error": "In tests in HSE06 on a few centres, the largest coupling of the atom with the most spin changed by up to 7% in a cell twice as large (5 centres, in SiC, AlN, Si₃N₄ and HfO₂), by up to 3% with a higher cutoff and finer grids (9 centres), and by under 1% when relaxed further (10). In the first two of those tests, weaker couplings changed by up to 11% and 6%. All of those were at the Γ point. For five more centres in smaller cells of InGaZnO₄, In₂O₃ and ZnO, three of them at a mean-value point, the higher cutoff and finer grids changed none by over 4%. In narrower gaps the spin reaches further, and the errors are larger: for Se⁺ in Si, in PBEsol, 512 sites on a mesh changed the nearest Si's coupling by about 20%, and a weaker one by over a factor of two. Each PAW file was tested on a few small radicals or free ions, against all-electron X2C in PySCF in the same functional, with the coupling's operator by our own code. Each isotope below has VASP's error in a for the worst test with s-like spin, and for the worst with pure p or d spin, whose a comes from polarisation alone, where there was such a test. Those errors are percentages of the all-electron HSE06 value, and a positive one lies on the side away from zero. With p or d spin, much of r²SCAN's and PBEsol's difference from HSE06 in a is this error in the core's treatment, so b and the atoms' spins compare the functionals more fairly. The field gradients weren't tested in that way. Quadrupole couplings of B, Zn, Ga, Ge and In may be somewhat off. Searching 47 defects again, with three times the random moves, found a state that was over 0.1 eV lower at 5 of their 154 stable charges (3%), all in oxides.", "definitions": "Couplings are for H = S·A·I, with the state's whole spin S, and include the sign of the isotope's magnetic moment. The isotropic part a is the contact term. The axial part b is half of the dipolar principal value of largest size, so an axial tensor has a + 2b along its axis and a − b across it. At g = 2, 28.0 MHz splits a line by 1 mT. Vzz is the electric field gradient's principal value of largest size, and η is |Vxx − Vyy|/|Vzz|. In the methods other than HSE06, b and Vzz are from the principal values whose axes lie nearest to HSE06's. An atom's spin is the net spin, in electrons, of all the space that is nearer to it than to any other atom, so a vacancy's is shared among its neighbours. The parts by angular momentum are those within its PAW sphere, which misses much of a diffuse orbital and can take in some of a neighbour's. Places are in Å from the defect's middle. They and the axes are in the Cartesian frame of the primitive cell below. A small v is a vacancy.", "notes": ["No mesh was run in this host to show the one k-point's error. In most centres in 4H-SiC a mesh moves some shell's coupling by over a tenth in PBEsol, so some here are probably as rough."], "structure_in_HSE06": {"in_words": "One Mg lies on a 4-fold site of Si, with 4 C at 2.06 to 2.20 Å.", "atoms_as_element_x_y_z_spin": ["Mg 0.00 0.00 0.00 0.05", "C -1.17 -1.24 1.17 0.04", "C 1.24 1.17 1.16 0.04", "C -1.17 1.17 -1.24 0.04", "C 1.27 -1.27 -1.27 0.56"]}, "spin_on_all_atoms_by_element": {"HSE06": {"C": 0.92, "Mg": 0.05, "Si": 0.03}, "DD-PBE0": {"C": 0.91, "Mg": 0.05, "Si": 0.04}, "r²SCAN": {"C": 0.93, "Mg": 0.05, "Si": 0.02}, "PBEsol": {"C": 0.89, "Mg": 0.05, "Si": 0.07}}, "isotopes": {"²⁵Mg": {"I": "5/2", "γ/2π_MHz/T": -2.608, "Q_barn": 0.199, "natural_abundance_percent": 10.0, "tests_on_radicals": {"with s-like spin": {"all_electron_a_in_HSE06_MHz": -177, "VASP's_error_percent": {"HSE06": 0, "r²SCAN": -6, "PBEsol": 0}}, "VASP's_error_in_b_in_HSE06_percent": 1}}, "¹³C": {"I": "1/2", "γ/2π_MHz/T": 10.708, "natural_abundance_percent": 1.07, "tests_on_radicals": {"with s-like spin": {"all_electron_a_in_HSE06_MHz": 288, "VASP's_error_percent": {"HSE06": 1, "r²SCAN": 9, "PBEsol": 5}}, "with pure p spin": {"all_electron_a_in_HSE06_MHz": 83.2, "VASP's_error_percent": {"HSE06": 5, "r²SCAN": 40, "PBEsol": 19}}, "VASP's_error_in_b_in_HSE06_percent": 3}}, "²⁹Si": {"I": "1/2", "γ/2π_MHz/T": -8.465, "natural_abundance_percent": 4.6832, "tests_on_radicals": {"with s-like spin": {"all_electron_a_in_HSE06_MHz": -416, "VASP's_error_percent": {"HSE06": 1, "r²SCAN": -5, "PBEsol": 2}}, "with pure p spin": {"all_electron_a_in_HSE06_MHz": -145, "VASP's_error_percent": {"HSE06": 3, "r²SCAN": -15, "PBEsol": 8}}, "VASP's_error_in_b_in_HSE06_percent": -1}}}, "about_the_shells": "No symmetry was imposed on the runs. The approximate point group has those of the crystal's operations that keep the nearby atoms within 0.07 Å (0.2 Å in a flexible network, if its bonds match), and the main spins and their couplings within 15%, in HSE06 or on a mesh if one was run. Spins and tensors are averaged over it, since the supercell and its k-point often have less symmetry than the defect. Where they split like nuclei by more than that, the group found is too low. A shell is the nuclei of one element that lie about as far from the defect's middle and whose principal values match within about 5% of the largest, by symmetry or by chance. Its values are their mean, and its place, neighbours and axis are those of one of them. Only the defect's own atoms, those with the most spin and the most strongly coupled are given, and none that lies nearly as close to the defect's image in the next cell. The values are for one frozen structure, whose spin can be gathered on fewer atoms than ESR finds. A real centre that hops or tunnels between like distortions shows their average, and one on another of the host's sites may differ.", "approximate_point_group": "C3v", "shells": [{"nucleus": "²⁵Mg", "count": 1, "role": "the defect's own", "place_Å": "0.00 0.00 0.00", "from_the_nearest_atom_with_the_most_spin_Å": 2.2, "neighbours": "4 C at 2.06 to 2.20 Å", "spin_on_each_atom": {"HSE06": 0.052, "DD-PBE0": 0.05, "r²SCAN": 0.049, "PBEsol": 0.046}, "spin_in_its_sphere_in_HSE06": {"s": -0.003, "p": 0.015, "d": 0.007}, "isotropic_a_MHz": {"DD-PBE0": 6.16, "r²SCAN": 4.63}, "axial_b_MHz": {"DD-PBE0": -3.14, "r²SCAN": -3.15, "PBEsol": -2.66}, "principal_values_in_HSE06_MHz": [9.96, 9.96, 0.05], "axis_of_b_in_HSE06": "0.58 -0.58 -0.58", "quadrupole_coupling_eQVzz/h_MHz": {"HSE06": 19.1, "DD-PBE0": 18.1, "r²SCAN": 18.0, "PBEsol": 15.5}, "η_in_HSE06": 0.0}, {"nucleus": "¹³C", "count": 1, "role": "the one with the most spin in HSE06", "place_Å": "1.27 -1.27 -1.27", "neighbours": "3 Si at 1.86 Å and 1 Mg at 2.20 Å", "spin_on_each_atom": {"HSE06": 0.564, "DD-PBE0": 0.522, "r²SCAN": 0.524, "PBEsol": 0.417}, "spin_in_its_sphere_in_HSE06": {"s": 0.017, "p": 0.299}, "isotropic_a_MHz": {"DD-PBE0": 42.7, "r²SCAN": 85.2}, "core's_part_of_a_in_HSE06_MHz": -61.3, "axial_b_MHz": {"HSE06": 53.1, "DD-PBE0": 49.8, "r²SCAN": 51.4, "PBEsol": 39.2}, "principal_values_in_HSE06_MHz": [157, -2.43, -2.43], "axis_of_b_in_HSE06": "0.58 -0.58 -0.58"}, {"nucleus": "²⁹Si", "count": 3, "place_Å": "2.23 0.00 -2.23", "from_the_nearest_atom_with_the_most_spin_Å": 1.86, "neighbours": "4 C at 1.86 to 1.89 Å", "spin_on_each_atom": {"HSE06": 0.003, "DD-PBE0": 0.004, "r²SCAN": 0.001, "PBEsol": 0.008}, "spin_in_its_sphere_in_HSE06": {"s": -0.003, "p": -0.007, "d": 0.009}, "isotropic_a_MHz": {"DD-PBE0": 24.2, "r²SCAN": 24.9}, "axial_b_MHz": {"HSE06": 0.63, "DD-PBE0": 0.52, "r²SCAN": 0.66, "PBEsol": 0.27}, "principal_values_in_HSE06_MHz": [28.7, 27.0, 26.7], "axis_of_b_in_HSE06": "-0.39 0.83 0.39"}, {"nucleus": "¹³C", "count": 3, "place_Å": "3.31 -1.11 -3.31", "from_the_nearest_atom_with_the_most_spin_Å": 2.89, "neighbours": "4 Si at 1.88 to 1.89 Å", "spin_on_each_atom": {"HSE06": 0.051, "DD-PBE0": 0.052, "r²SCAN": 0.052, "PBEsol": 0.052}, "spin_in_its_sphere_in_HSE06": {"s": 0.003, "p": 0.03}, "isotropic_a_MHz": {"DD-PBE0": 12.4, "r²SCAN": 16.3}, "core's_part_of_a_in_HSE06_MHz": -6.07, "axial_b_MHz": {"HSE06": 5.71, "DD-PBE0": 5.77, "r²SCAN": 5.91, "PBEsol": 5.59}, "principal_values_in_HSE06_MHz": [25.3, 8.32, 8.07], "axis_of_b_in_HSE06": "0.68 -0.30 -0.68"}, {"nucleus": "¹³C", "count": 3, "place_Å": "1.24 1.17 1.16", "from_the_nearest_atom_with_the_most_spin_Å": 3.44, "neighbours": "3 Si at 1.82 to 1.83 Å and 1 Mg at 2.06 Å", "spin_on_each_atom": {"HSE06": 0.037, "DD-PBE0": 0.04, "r²SCAN": 0.041, "PBEsol": 0.045}, "spin_in_its_sphere_in_HSE06": {"s": 0.001, "p": 0.022}, "isotropic_a_MHz": {"DD-PBE0": 4.09, "r²SCAN": 6.3}, "core's_part_of_a_in_HSE06_MHz": -4.39, "axial_b_MHz": {"HSE06": 4.14, "DD-PBE0": 4.41, "r²SCAN": 4.51, "PBEsol": 4.67}, "principal_values_in_HSE06_MHz": [13.3, 0.86, 0.84], "axis_of_b_in_HSE06": "0.17 0.70 0.70"}, {"nucleus": "²⁹Si", "count": 3, "place_Å": "4.39 -4.39 -0.02", "from_the_nearest_atom_with_the_most_spin_Å": 4.59, "neighbours": "4 C at 1.88 to 1.89 Å", "spin_on_each_atom": {"HSE06": 0.006, "DD-PBE0": 0.006, "r²SCAN": 0.005, "PBEsol": 0.006}, "spin_in_its_sphere_in_HSE06": {"p": 0.003, "d": 0.001}, "isotropic_a_MHz": {"DD-PBE0": -2.11, "r²SCAN": -2.45}, "axial_b_MHz": {"HSE06": -1.31, "DD-PBE0": -1.3, "r²SCAN": -1.3, "PBEsol": -1.19}, "principal_values_in_HSE06_MHz": [-4.9, -1.12, -0.85], "axis_of_b_in_HSE06": "-0.58 0.58 -0.58"}, {"nucleus": "²⁹Si", "count": 3, "place_Å": "2.20 -4.39 -2.20", "from_the_nearest_atom_with_the_most_spin_Å": 3.38, "neighbours": "4 C at 1.88 to 1.89 Å", "spin_on_each_atom": {"HSE06": -0.001, "DD-PBE0": -0.001, "r²SCAN": -0.002, "PBEsol": 0.0}, "spin_in_its_sphere_in_HSE06": {"p": -0.001}, "isotropic_a_MHz": {"DD-PBE0": 3.2, "r²SCAN": 3.92}, "axial_b_MHz": {"HSE06": -0.35, "DD-PBE0": -0.31, "r²SCAN": -0.35, "PBEsol": -0.22}, "principal_values_in_HSE06_MHz": [3.78, 3.53, 2.61], "axis_of_b_in_HSE06": "-0.25 0.93 0.25"}, {"nucleus": "²⁹Si", "count": 6, "place_Å": "-2.17 -2.21 0.00", "from_the_nearest_atom_with_the_most_spin_Å": 3.78, "neighbours": "4 C at 1.82 to 1.90 Å", "spin_on_each_atom": {"HSE06": -0.001, "DD-PBE0": -0.001, "r²SCAN": -0.001, "PBEsol": 0.0}, "spin_in_its_sphere_in_HSE06": {"p": -0.001}, "isotropic_a_MHz": {"DD-PBE0": 2.58, "r²SCAN": 2.81}, "axial_b_MHz": {"HSE06": -0.22, "DD-PBE0": -0.2, "r²SCAN": -0.22, "PBEsol": -0.16}, "principal_values_in_HSE06_MHz": [2.87, 2.77, 2.16], "axis_of_b_in_HSE06": "0.90 0.36 -0.22"}], "agreement_between_methods": {"about": "Each is against HSE06. The overlap is 1 − Σ|s − s′|/Σ(|s| + |s′|) over all atoms, and is 1 where their spins are the same. The counts and the mean are over the shells above that have a principal value of 5 MHz or more in HSE06, and the mean is of the changes' sizes, in the principal value whose axis lies nearest to that of HSE06's largest.", "DD-PBE0": {"overlap_of_the_atoms'_spins": 0.96, "shells_with_the_same_sign_of_a": "5 of 5", "same_strongest_shell": true, "mean_change_in_the_largest_principal_value_percent": 7}, "r²SCAN": {"overlap_of_the_atoms'_spins": 0.95, "shells_with_the_same_sign_of_a": "5 of 5", "same_strongest_shell": true, "mean_change_in_the_largest_principal_value_percent": 15}, "PBEsol": {"overlap_of_the_atoms'_spins": 0.85, "shells_with_the_same_sign_of_a": "5 of 5", "same_strongest_shell": true, "mean_change_in_the_largest_principal_value_percent": 29}}, "host_crystal": {"space_group": "F-43m", "primitive_cell_Å": ["2.1783 -2.1783 0.0000", "-2.1783 0.0000 -2.1783", "2.1783 2.1783 0.0000"], "supercell_matrix": [[-3, 0, 3], [-3, 0, -3], [-3, -6, -3]], "nearest_image_Å": 13.1}, "run_times": ["a rough start in PBEsol or PBEsol+U, an HSE06 relaxation, and the couplings in HSE06 and then in the three other methods, in VASP (216 atoms): 4,949 s on 16 vCPUs (AMD EPYC)."]}